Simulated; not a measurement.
{"material": "amorphous SiO₂/largely crystalline HfO₂ with an oxide layer of 50% Ga and 50% Y", "family": "dipole layers between amorphous silica and largely crystalline hafnia", "design": {"dopant": "Ga", "codopant": "Y", "share": 50}, "added_cations_1e14_per_cm2": {"Ga": 3.63, "Y": 3.63}, "method": "Learned potentials made this structure. NEP89 quenched the two films, and PET-MAD relaxed them, and then, with every mass set to 25 u, melted the middle of the stack at 5000 K, held it at 3200 K for 4.5 ps, cooled it to 1400 K in 9 ps and then to 100 K, and relaxed it. r²SCAN at 500 eV (PAW, Γ point, dipole correction) then relaxed it for up to 12 steps, towards 0.12 eV/Å. Atoms tagged 0 stayed where the potentials put them, and those tagged 2 moved as one body. The undoped stacks' and crystalline oxides' values were calculated beforehand in the DFT code, with the same PAW files. A threshold shift is the vacuum step of a blank, which is the same stack with a layer of HfO₂, less this stack's.", "check_against_measurements": "This method missed its check: for six elements, differences between mean shifts were 0.32 V off, where 0.25 was allowed and predicting no change gives 0.44. That supports a large change's direction, and not its size. The other quantities are unchecked. No measured shift was compared for Ga. Measured with Y alone, in other stacks: −0.14 V for 0.1 nm of its oxide, and −0.22 V for 0.7 nm (Zheng et al., IEEE Transactions on Electron Devices, 2022).", "limits": "There is no silicon channel, gate metal or fixed charge, and the layer was put at the interface by hand. The potentials have no explicit long-range electrostatics. PET-MAD's energies favour large dipoles more than r²SCAN's do, so it probably exaggerates differences between layers. The slab's free faces can set its gap. The melt's height is fixed by an assumed volume for each oxide, which the added thickness mostly repeats.", "note": "This is one small glass. Its step scatters from glass to glass by 0.6 to 1.2 V, depending on the layer, so only the mean of many is a prediction. A state's shares are as the DFT code divides it among the atoms, and another division would give other shares.", "zero_of_the_shifts": "The blank only adds HfO₂ to HfO₂, which should shift nothing, yet its vacuum step lies 0.26 ± 0.05 V from that of the stack with no layer, for an unknown cause. So the zero of these shifts is unsure by about that much, and those from the blank were mostly more negative than the measured ones. This layer's mean shift is negative from the blank and positive from the stack with no layer, so the calculation doesn't show which way it moves a threshold.", "threshold_shift_of_all_cells_V": {"mean": -0.249, "standard_error": 0.071, "cells": 126, "mean_from_the_stack_with_no_layer": 0.009}, "r2SCAN": {"vacuum_step_hafnia_less_silica_eV": -2.049, "slab_gap_eV": 3.551, "highest_filled_state_shares": {"O": 0.95, "Si": 0.01, "Hf": 0.03, "Ga": 0.0, "Y": 0.01}, "lowest_empty_state_shares": {"O": 0.45, "Si": 0.0, "Hf": 0.5, "Ga": 0.04, "Y": 0.02}, "threshold_shift_V": 0.478, "largest_force_left_eV_per_angstrom": 0.099, "dopants": {"Ga": {"effective_coordination_number": 4.4, "oxygen_bond_angstrom": 1.886, "share_of_its_oxygens_on_Si": 0.2, "share_of_its_oxygens_on_Hf": 0.8}, "Y": {"effective_coordination_number": 5.69, "oxygen_bond_angstrom": 2.244, "share_of_its_oxygens_on_Si": 0.14, "share_of_its_oxygens_on_Hf": 0.9}}, "Si_O_Si_bridges": 44, "oxygens_on_one_Si": 8, "O_O_bonds": 0}, "structure_from_the_learned_potentials": {"cell_angstrom": [10.5, 10.5, 29.0], "elements": "O Si Si O O Si Si O O Si O O O O O O Si Si O O O O O Si O O O O O Si O O Si Si Si O O O O O Si O Si O O Si O Si O O O O O O Si Si Si O Si O Si O O O O O Si Si Si O O O O O O O Hf O O Hf Hf O Hf O Hf O O Hf O O O Hf O O Hf O Hf O O Hf O O O O Hf O O O Hf Hf O O O Hf O Hf O Hf O O O Hf O Hf O Hf O O O Hf O O Hf O O Hf O Hf O O O Hf O O O O O O Ga Y O Y O Y Y Ga O O Ga O Ga O O O", "tags": "01110110100100100000110011110000010110001101001101000110001101001101100012212112121121211212222111121122221221122221211121122112121112212211212211111111111111111111", "positions_angstrom": [[3.617, 1.126, 7.443], [1.504, 1.249, 10.874], [7.434, 0.967, 11.8], [8.005, 1.152, 10.271], [2.63, 7.328, 5.616], [6.656, 4.569, 11.015], [2.173, 2.664, 13.427], [6.095, 4.151, 5.853], [7.253, 8.076, 18.455], [1.507, 3.139, 6.239], [9.418, 0.23, 6.07], [1.886, 8.192, 10.051], [2.141, 4.634, 6.0], [0.182, 6.115, 6.062], [6.157, 3.194, 10.277], [10.441, 2.784, 5.907], [6.279, 2.517, 6.044], [1.749, 6.162, 6.392], [7.219, 9.412, 6.922], [8.988, 1.961, 7.993], [3.607, 1.91, 13.356], [8.187, 1.88, 12.886], [2.459, 2.173, 5.342], [8.832, 9.543, 7.023], [6.579, 4.412, 12.603], [5.766, 8.075, 11.371], [8.124, 7.703, 10.3], [7.687, 9.865, 11.988], [9.32, 8.074, 6.627], [2.61, 7.685, 8.712], [4.846, 8.746, 6.383], [6.202, 2.205, 7.642], [6.778, 5.261, 6.844], [7.368, 8.375, 11.567], [9.443, 6.507, 6.998], [0.133, 1.158, 10.02], [5.826, 1.152, 12.102], [1.699, 2.822, 7.834], [9.465, 6.393, 8.63], [7.808, 2.2, 5.592], [9.873, 7.364, 12.671], [5.675, 5.778, 10.512], [3.26, 8.761, 6.16], [10.057, 6.32, 11.414], [5.09, 1.649, 5.327], [9.194, 1.832, 6.368], [2.742, 1.694, 9.923], [1.718, 8.763, 11.573], [9.324, 9.931, 8.521], [8.136, 4.98, 10.477], [3.969, 6.852, 9.026], [2.619, 8.9, 7.637], [6.53, 4.688, 8.344], [1.979, 10.356, 11.516], [4.917, 0.961, 13.444], [3.077, 2.262, 8.47], [6.088, 8.315, 7.289], [6.265, 6.781, 6.799], [8.99, 6.313, 10.173], [1.331, 2.299, 12.091], [3.602, 1.123, 5.812], [1.337, 2.24, 14.807], [8.343, 5.433, 6.499], [1.749, 6.509, 8.0], [8.153, 7.537, 12.801], [0.161, 8.667, 12.096], [5.746, 3.326, 8.721], [9.235, 0.923, 9.238], [5.314, 7.244, 9.961], [5.972, 8.356, 8.922], [3.092, 10.142, 5.309], [4.138, 3.494, 8.57], [1.57, 2.629, 20.011], [0.281, 7.86, 21.667], [0.329, 9.612, 23.622], [5.915, 4.301, 15.218], [1.695, 9.61, 22.147], [9.594, 9.464, 19.459], [1.462, 6.16, 16.169], [6.944, 2.603, 22.165], [5.624, 7.948, 19.58], [5.533, 0.858, 21.677], [5.017, 5.139, 16.768], [1.423, 0.808, 17.798], [9.536, 4.354, 23.258], [9.597, 7.46, 17.747], [8.388, 9.608, 23.687], [7.839, 6.213, 18.016], [1.626, 8.335, 17.803], [8.055, 4.353, 21.879], [4.244, 4.432, 18.739], [6.944, 6.104, 22.165], [3.131, 9.608, 23.681], [8.39, 6.107, 23.687], [1.695, 2.609, 22.144], [4.76, 7.281, 14.895], [0.473, 7.956, 19.393], [2.223, 4.254, 13.706], [6.649, 6.048, 19.966], [6.947, 9.605, 22.161], [4.867, 7.061, 17.834], [6.885, 6.558, 16.29], [5.574, 2.603, 23.638], [5.528, 4.353, 21.679], [1.694, 6.11, 22.147], [2.81, 7.86, 21.863], [9.274, 0.81, 17.888], [8.059, 7.855, 21.874], [9.534, 7.856, 23.257], [1.574, 4.364, 15.606], [9.531, 2.515, 19.737], [5.53, 7.849, 21.678], [8.389, 2.603, 23.691], [9.536, 0.857, 23.256], [5.575, 6.102, 23.638], [8.574, 9.4, 17.588], [0.279, 4.359, 21.666], [0.127, 0.809, 19.493], [10.324, 7.097, 14.167], [4.258, 9.385, 19.513], [0.331, 2.609, 23.623], [0.217, 4.191, 19.494], [3.916, 1.174, 18.624], [4.277, 4.357, 23.259], [5.574, 9.606, 23.628], [7.489, 3.127, 14.346], [1.095, 6.06, 19.921], [2.812, 0.858, 21.861], [4.436, 9.728, 16.709], [4.277, 7.856, 23.259], [3.357, 4.026, 16.343], [8.55, 2.344, 15.882], [5.57, 0.75, 19.573], [2.808, 4.362, 21.863], [0.33, 6.107, 23.624], [2.905, 9.871, 18.086], [0.283, 0.863, 21.665], [4.279, 0.856, 23.258], [6.61, 4.465, 17.88], [6.515, 2.616, 19.981], [8.061, 0.856, 21.871], [0.664, 7.912, 15.828], [3.132, 2.609, 23.674], [3.132, 6.11, 23.678], [4.633, 9.937, 13.802], [0.833, 3.646, 17.513], [8.49, 4.766, 14.452], [6.543, 1.004, 17.802], [5.87, 0.35, 16.191], [10.413, 1.135, 15.992], [5.846, 1.485, 14.757], [2.814, 2.892, 18.2], [9.071, 4.8, 18.613], [6.867, 6.081, 14.116], [8.054, 2.698, 18.067], [5.552, 8.108, 16.358], [9.839, 9.524, 16.028], [2.764, 8.0, 12.507], [3.537, 8.504, 14.076], [6.981, 9.356, 16.162], [5.752, 4.348, 19.725], [2.111, 8.975, 15.15], [6.699, 9.674, 20.118], [1.583, 9.675, 19.992]]}, "structure_after_r2SCAN": {"cell_angstrom": [10.5, 10.5, 29.0], "elements": "O Si Si O O Si Si O O Si O O O O O O Si Si O O O O O Si O O O O O Si O O Si Si Si O O O O O Si O Si O O Si O Si O O O O O O Si Si Si O Si O Si O O O O O Si Si Si O O O O O O O Hf O O Hf Hf O Hf O Hf O O Hf O O O Hf O O Hf O Hf O O Hf O O O O Hf O O O Hf Hf O O O Hf O Hf O Hf O O O Hf O Hf O Hf O O O Hf O O Hf O O Hf O Hf O O O Hf O O O O O O Ga Y O Y O Y Y Ga O O Ga O Ga O O O", "tags": "01110110100100100000110011110000010110001101001101000110001101001101100012212112121121211212222111121122221221122221211121122112121112212211212211111111111111111111", "positions_angstrom": [[3.617, 1.126, 7.443], [1.508, 1.22, 10.836], [7.458, 0.93, 11.758], [8.0, 1.114, 10.234], [2.63, 7.328, 5.616], [6.664, 4.545, 10.971], [2.203, 2.658, 13.325], [6.095, 4.151, 5.853], [7.277, 7.93, 18.262], [1.507, 3.139, 6.239], [9.418, 0.23, 6.07], [1.844, 8.199, 10.022], [2.141, 4.634, 6.0], [0.182, 6.115, 6.062], [6.164, 3.168, 10.262], [10.441, 2.784, 5.907], [6.279, 2.517, 6.044], [1.749, 6.162, 6.392], [7.219, 9.412, 6.922], [8.988, 1.961, 7.993], [3.646, 1.926, 13.241], [8.216, 1.857, 12.82], [2.459, 2.173, 5.342], [8.832, 9.543, 7.023], [6.59, 4.341, 12.551], [5.788, 8.056, 11.38], [8.133, 7.676, 10.298], [7.724, 9.836, 11.999], [9.32, 8.074, 6.627], [2.61, 7.685, 8.712], [4.846, 8.746, 6.383], [6.202, 2.205, 7.642], [6.778, 5.261, 6.844], [7.391, 8.352, 11.565], [9.443, 6.507, 6.998], [0.138, 1.138, 9.996], [5.85, 1.113, 12.022], [1.699, 2.822, 7.834], [9.465, 6.393, 8.63], [7.808, 2.2, 5.592], [9.89, 7.302, 12.638], [5.692, 5.775, 10.511], [3.26, 8.761, 6.16], [10.082, 6.278, 11.378], [5.09, 1.649, 5.327], [9.194, 1.832, 6.368], [2.761, 1.644, 9.905], [1.692, 8.745, 11.546], [9.324, 9.931, 8.521], [8.147, 4.954, 10.462], [3.969, 6.852, 9.026], [2.619, 8.9, 7.637], [6.53, 4.688, 8.344], [1.948, 10.339, 11.528], [4.933, 0.955, 13.354], [3.077, 2.262, 8.47], [6.088, 8.315, 7.289], [6.265, 6.781, 6.799], [8.999, 6.287, 10.157], [1.33, 2.306, 12.014], [3.602, 1.123, 5.812], [1.387, 2.196, 14.698], [8.343, 5.433, 6.499], [1.749, 6.509, 8.0], [8.18, 7.492, 12.787], [0.143, 8.636, 12.092], [5.746, 3.326, 8.721], [9.242, 0.915, 9.219], [5.316, 7.243, 9.959], [5.972, 8.356, 8.922], [3.092, 10.142, 5.309], [4.138, 3.494, 8.57], [1.618, 2.48, 19.825], [0.317, 7.709, 21.486], [0.365, 9.461, 23.441], [5.888, 4.223, 15.093], [1.731, 9.459, 21.966], [9.637, 9.341, 19.291], [1.584, 6.111, 16.095], [6.98, 2.452, 21.985], [5.659, 7.804, 19.405], [5.569, 0.707, 21.496], [5.006, 5.014, 16.663], [1.482, 0.688, 17.61], [9.572, 4.203, 23.077], [9.633, 7.346, 17.582], [8.424, 9.456, 23.506], [7.884, 6.074, 17.817], [1.667, 8.215, 17.673], [8.091, 4.202, 21.698], [4.279, 4.247, 18.586], [6.98, 5.953, 21.984], [3.167, 9.457, 23.5], [8.426, 5.956, 23.506], [1.731, 2.458, 21.963], [4.791, 7.248, 14.709], [0.502, 7.823, 19.227], [2.235, 4.246, 13.598], [6.686, 5.903, 19.788], [6.983, 9.454, 21.98], [4.856, 6.941, 17.682], [6.848, 6.441, 16.149], [5.61, 2.452, 23.457], [5.564, 4.202, 21.498], [1.73, 5.959, 21.966], [2.846, 7.709, 21.682], [9.344, 0.699, 17.723], [8.095, 7.704, 21.693], [9.57, 7.705, 23.076], [1.57, 4.331, 15.483], [9.583, 2.383, 19.589], [5.566, 7.698, 21.498], [8.425, 2.452, 23.51], [9.572, 0.706, 23.075], [5.611, 5.951, 23.457], [8.594, 9.304, 17.433], [0.315, 4.208, 21.485], [0.186, 0.68, 19.314], [10.399, 6.967, 14.099], [4.309, 9.255, 19.329], [0.367, 2.458, 23.442], [0.26, 4.058, 19.32], [3.987, 1.039, 18.41], [4.313, 4.206, 23.078], [5.61, 9.455, 23.447], [7.512, 3.115, 14.264], [1.136, 5.926, 19.757], [2.848, 0.707, 21.68], [4.512, 9.594, 16.556], [4.313, 7.705, 23.078], [3.351, 3.934, 16.196], [8.6, 2.271, 15.754], [5.614, 0.586, 19.392], [2.844, 4.211, 21.682], [0.366, 5.956, 23.443], [2.956, 9.745, 17.892], [0.319, 0.712, 21.484], [4.315, 0.705, 23.077], [6.648, 4.327, 17.719], [6.56, 2.461, 19.807], [8.097, 0.705, 21.69], [0.719, 7.829, 15.731], [3.168, 2.458, 23.493], [3.168, 5.959, 23.498], [4.62, 9.943, 13.721], [0.847, 3.533, 17.351], [8.462, 4.772, 14.422], [6.652, 0.788, 17.651], [5.937, 0.211, 16.01], [10.445, 1.031, 15.807], [5.871, 1.448, 14.669], [2.828, 2.722, 17.983], [9.115, 4.675, 18.456], [6.772, 6.037, 13.972], [8.115, 2.564, 17.923], [5.597, 7.985, 16.213], [9.867, 9.417, 15.892], [2.75, 7.962, 12.448], [3.554, 8.49, 13.986], [7.04, 9.218, 15.954], [5.805, 4.191, 19.548], [2.151, 8.963, 15.102], [6.747, 9.518, 19.942], [1.63, 9.547, 19.822]]}, "run_times": ["melt and quench of 2 cells with the learned potential PET-MAD, 64 runs (164 atoms): 1,965 to 5,488 s each on 4 vCPUs (AMD EPYC, Intel Xeon).", "r²SCAN relaxation, 127 runs (164 atoms): 103 to 983 s each on 16 vCPUs (AMD EPYC, Intel Xeon).", "HSE06 single point, 4 runs (164 atoms): 441 to 606 s each on 16 vCPUs (AMD EPYC)."]}